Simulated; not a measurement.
{"formula": "Co2Fe3V(PO4)6", "space_group": "P1", "property": "electric field gradients and quadrupole couplings", "method": {"name": "r²SCAN+U (U = 2.3 eV on Co, 2.5 eV on Fe and 1 eV on V)", "program": "dft", "known_error": "In our tests on 74 crystals, none a known magnet or with a U, 83 quadrupole couplings lay typically 10% from the measured ones, but small ones can be far off, and in four salts with nearly degenerate d orbitals Fe's Mössbauer splittings were mostly 1.6 to 3 times too large."}, "notes": ["The gradients are for atoms at rest. Vzz is the tensor's principal value of largest size. A coupling is the size of eQVzz/h, for the isotope's tabulated quadrupole moment Q (Stone, IAEA, INDC(NDS)-0833, 2021). A site's number counts its element's sites in the structure's order.", "The gradients are those of the magnetic state, whose order, uneven filling of the orbitals or slight distortion can give a site a gradient or an asymmetry that the structure's symmetry forbids. Where it makes a site's atoms differ, the largest is given. An NQR line leaves out the hyperfine field of that order, which would split it.", "The remaining notes are on the crystal's structure and ground state.", "In our tests on oxides, the gap in r²SCAN with a U missed measured ones by 0.5 eV on average, and was about as often too wide as too narrow.", "r²SCAN+U can choose the wrong magnetic order, or give one to a crystal that really has none.", "With a U, an order of the d orbitals can distort a crystal far more than it really does."], "caution": "Some of these results are doubtful; see the notes after them.", "structure": {"cell": {"a": 8.4, "b": 8.422, "c": 8.424, "alpha": 60.92, "beta": 60.97, "gamma": 60.97}, "sites": [["Co", "1a", 0, 0, 0], ["Co", "1a", 0.4994, 0.498, 0.498], ["Fe", "1a", 0.1409, 0.1416, 0.1409], ["Fe", "1a", 0.6425, 0.6435, 0.6426], ["Fe", "1a", 0.8548, 0.854, 0.8539], ["V", "1a", 0.3534, 0.3527, 0.3513], ["P", "1a", 0.0447, 0.7446, 0.4532], ["P", "1a", 0.2453, 0.5434, 0.9519], ["P", "1a", 0.4541, 0.0453, 0.744], ["P", "1a", 0.543, 0.9525, 0.2454], ["P", "1a", 0.7447, 0.4542, 0.0442], ["P", "1a", 0.9531, 0.2451, 0.5432], ["O", "1a", 0.0013, 0.1715, 0.3899], ["O", "1a", 0.0138, 0.7998, 0.6152], ["O", "1a", 0.0576, 0.9061, 0.2575], ["O", "1a", 0.0899, 0.7393, 0.9503], ["O", "1a", 0.1227, 0.3189, 0.4837], ["O", "1a", 0.1718, 0.3902, 0.9988], ["O", "1a", 0.247, 0.5819, 0.428], ["O", "1a", 0.257, 0.0599, 0.9038], ["O", "1a", 0.3178, 0.4832, 0.1225], ["O", "1a", 0.3906, 0.0002, 0.1701], ["O", "1a", 0.4085, 0.5544, 0.7596], ["O", "1a", 0.4309, 0.2464, 0.5797], ["O", "1a", 0.4826, 0.1227, 0.3181], ["O", "1a", 0.4986, 0.8915, 0.6711], ["O", "1a", 0.5522, 0.76, 0.4087], ["O", "1a", 0.5804, 0.4286, 0.2453], ["O", "1a", 0.6153, 0.015, 0.8006], ["O", "1a", 0.6721, 0.4984, 0.8901], ["O", "1a", 0.7404, 0.9498, 0.0914], ["O", "1a", 0.7593, 0.4073, 0.5542], ["O", "1a", 0.7991, 0.6158, 0.0157], ["O", "1a", 0.8913, 0.6712, 0.4966], ["O", "1a", 0.9052, 0.2583, 0.0586], ["O", "1a", 0.9517, 0.0897, 0.7394]], "relaxed_in": "r²SCAN+U (U = 2.3 eV on Co, 2.5 eV on Fe and 1 eV on V)", "starting_structure": "a calculated one from the Materials Project"}, "values": {"sites": {"Co1": {"Vzz_1e21_V_per_m2": 7.66, "asymmetry": 1.0, "isotope": "59Co", "quadrupole_coupling_size_MHz": 77.8, "highest_NQR_line_MHz": 14.9}, "Co2": {"Vzz_1e21_V_per_m2": -7.59, "asymmetry": 0.86, "isotope": "59Co", "quadrupole_coupling_size_MHz": 77.1, "highest_NQR_line_MHz": 15.2}, "Fe1": {"Vzz_1e21_V_per_m2": 1.31, "asymmetry": 0.22}, "Fe2": {"Vzz_1e21_V_per_m2": 1.7, "asymmetry": 0.17}, "Fe3": {"Vzz_1e21_V_per_m2": 1.51, "asymmetry": 0.2}, "V": {"Vzz_1e21_V_per_m2": 0.73, "asymmetry": 0.7, "Vzz_axis": "at 45° to its shortest bond (to O)", "isotope": "51V", "quadrupole_coupling_size_MHz": 0.923, "highest_NQR_line_MHz": 0.187}, "P1": {"Vzz_1e21_V_per_m2": 2.14, "asymmetry": 0.27}, "P2": {"Vzz_1e21_V_per_m2": 4.63, "asymmetry": 0.3}, "P3": {"Vzz_1e21_V_per_m2": 2.19, "asymmetry": 0.27}, "P4": {"Vzz_1e21_V_per_m2": 4.54, "asymmetry": 0.32}, "P5": {"Vzz_1e21_V_per_m2": 2.32, "asymmetry": 0.27}, "P6": {"Vzz_1e21_V_per_m2": 4.45, "asymmetry": 0.32}, "O1": {"Vzz_1e21_V_per_m2": 9.9, "asymmetry": 0.24, "isotope": "17O", "quadrupole_coupling_size_MHz": 6.13, "highest_NQR_line_MHz": 1.82}, "O2": {"Vzz_1e21_V_per_m2": 10.4, "asymmetry": 0.13, "isotope": "17O", "quadrupole_coupling_size_MHz": 6.44, "highest_NQR_line_MHz": 1.93}, "O3": {"Vzz_1e21_V_per_m2": 9.7, "asymmetry": 0.55, "isotope": "17O", "quadrupole_coupling_size_MHz": 6.01, "highest_NQR_line_MHz": 1.71}, "O4": {"Vzz_1e21_V_per_m2": 9.46, "asymmetry": 0.76, "isotope": "17O", "quadrupole_coupling_size_MHz": 5.86, "highest_NQR_line_MHz": 1.61}, "O5": {"Vzz_1e21_V_per_m2": 9.83, "asymmetry": 0.1, "isotope": "17O", "quadrupole_coupling_size_MHz": 6.08, "highest_NQR_line_MHz": 1.82}, "O6": {"Vzz_1e21_V_per_m2": 9.86, "asymmetry": 0.26, "isotope": "17O", "quadrupole_coupling_size_MHz": 6.1, "highest_NQR_line_MHz": 1.81}, "O7": {"Vzz_1e21_V_per_m2": 9.23, "asymmetry": 0.83, "isotope": "17O", "quadrupole_coupling_size_MHz": 5.72, "highest_NQR_line_MHz": 1.55}, "O8": {"Vzz_1e21_V_per_m2": 9.71, "asymmetry": 0.55, "isotope": "17O", "quadrupole_coupling_size_MHz": 6.01, "highest_NQR_line_MHz": 1.71}, "O9": {"Vzz_1e21_V_per_m2": 9.76, "asymmetry": 0.1, "isotope": "17O", "quadrupole_coupling_size_MHz": 6.04, "highest_NQR_line_MHz": 1.81}, "O10": {"Vzz_1e21_V_per_m2": 9.87, "asymmetry": 0.25, "isotope": "17O", "quadrupole_coupling_size_MHz": 6.11, "highest_NQR_line_MHz": 1.81}, "O11": {"Vzz_1e21_V_per_m2": 9.88, "asymmetry": 0.66, "isotope": "17O", "quadrupole_coupling_size_MHz": 6.12, "highest_NQR_line_MHz": 1.71}, "O12": {"Vzz_1e21_V_per_m2": 9.21, "asymmetry": 0.83, "isotope": "17O", "quadrupole_coupling_size_MHz": 5.7, "highest_NQR_line_MHz": 1.55}, "O13": {"Vzz_1e21_V_per_m2": 9.84, "asymmetry": 0.08, "isotope": "17O", "quadrupole_coupling_size_MHz": 6.09, "highest_NQR_line_MHz": 1.83}, "O14": {"Vzz_1e21_V_per_m2": 9.79, "asymmetry": 0.08, "isotope": "17O", "quadrupole_coupling_size_MHz": 6.06, "highest_NQR_line_MHz": 1.82}, "O15": {"Vzz_1e21_V_per_m2": 9.84, "asymmetry": 0.64, "isotope": "17O", "quadrupole_coupling_size_MHz": 6.09, "highest_NQR_line_MHz": 1.71}, "O16": {"Vzz_1e21_V_per_m2": 9.28, "asymmetry": 0.79, "isotope": "17O", "quadrupole_coupling_size_MHz": 5.74, "highest_NQR_line_MHz": 1.57}, "O17": {"Vzz_1e21_V_per_m2": 10.4, "asymmetry": 0.14, "isotope": "17O", "quadrupole_coupling_size_MHz": 6.42, "highest_NQR_line_MHz": 1.92}, "O18": {"Vzz_1e21_V_per_m2": 9.73, "asymmetry": 0.08, "isotope": "17O", "quadrupole_coupling_size_MHz": 6.03, "highest_NQR_line_MHz": 1.8}, "O19": {"Vzz_1e21_V_per_m2": 9.43, "asymmetry": 0.71, "isotope": "17O", "quadrupole_coupling_size_MHz": 5.84, "highest_NQR_line_MHz": 1.62}, "O20": {"Vzz_1e21_V_per_m2": 9.85, "asymmetry": 0.63, "isotope": "17O", "quadrupole_coupling_size_MHz": 6.1, "highest_NQR_line_MHz": 1.71}, "O21": {"Vzz_1e21_V_per_m2": 10.3, "asymmetry": 0.14, "isotope": "17O", "quadrupole_coupling_size_MHz": 6.4, "highest_NQR_line_MHz": 1.91}, "O22": {"Vzz_1e21_V_per_m2": 9.75, "asymmetry": 0.09, "isotope": "17O", "quadrupole_coupling_size_MHz": 6.04, "highest_NQR_line_MHz": 1.81}, "O23": {"Vzz_1e21_V_per_m2": 9.73, "asymmetry": 0.57, "isotope": "17O", "quadrupole_coupling_size_MHz": 6.02, "highest_NQR_line_MHz": 1.71}, "O24": {"Vzz_1e21_V_per_m2": 9.45, "asymmetry": 0.72, "isotope": "17O", "quadrupole_coupling_size_MHz": 5.85, "highest_NQR_line_MHz": 1.62}}}, "ground_state": {"method": "r²SCAN+U", "program": "dft", "energy_above_hull_meV_per_atom": 28, "magnetic_order": "ferrimagnetic", "kind_of_order_is_decided_in_this_method": false}, "notes_on_the_results": {"notes": ["By Löwdin's projections, V's d orbitals hold 3.05 electrons, and dxy + dx²−y² − (dxz + dyz)/2 − dz² is +0.05, with z along the axis of Vzz. These counts move charge from anions to cations, so they compare only between sites with like neighbours, and to about 0.03 electron. A positive imbalance makes Vzz more positive, but uneven p orbitals, which aren't counted, often outweigh it.", "Where the asymmetry is near 1, Vzz's sign and axis say little.", "The remaining notes are on the crystal's structure and ground state.", "The crystal's structure is within 0.1 Å of space group R3.", "The crystal's relaxation began in space group R3 with 36 atoms in the primitive cell, and didn't keep that symmetry.", "The magnetic order is undecided, since the lowest states are too close to rank with confidence.", "The electrons with a U may settle in several states, and this is the lowest that a search found in this cell."]}, "run_times": {"this_property": ["r²SCAN+U single point with electric field gradients (36 atoms, 144 k-points, spin-polarised): 4.2 min on 16 vCPUs (AMD EPYC).", "r²SCAN+U single point (36 atoms, 144 k-points, spin-polarised): 5.1 min on 16 vCPUs (AMD EPYC).", "Together these used 2.5 vCPU-hours."]}}